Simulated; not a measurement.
{"material": "TaNi₃ on c-BN(110)", "family": "contacts to nitride semiconductors", "design": {"semiconductor": "c-BN", "face": "(110)", "contact": "TaNi3"}, "name": "TaNi₃ on c-BN(110)", "semiconductor": "c-BN", "semiconductor_face": "(110)", "contact": "TaNi3", "contact_structure": "relaxed from COD 1522612", "contact_space_group": "I4/mmm", "spin": "none, so any magnetic order is left out", "terminating_element": null, "segregated_element": null, "method": "Periodic cells of alternating semiconductor and contact, each with two interfaces and its own orientation of the contact, which takes the strain. The learned potential PET-MAD chose each cell's endings and arrangement. Our DFT code then relaxed all but the semiconductor's middle in r²SCAN (PAW, 480 eV). A barrier joins r²SCAN's Fermi level to the bulk's HSE06 band edges through the electrostatic potential in that middle, with spin–orbit coupling in the valence edge. It and the interface energy are means of the cell's two interfaces. The interface energy is against the bulk semiconductor and the strained contact, whose strain energy is the learned potential's, at the chemical potentials given, which are in the middle of any range that is left free, and against the pure element for any added atoms. That with no reservoir has each cell at the potentials that favour it least, of those that the two crystals allow. A relaxation has settled once its forces are under 0.12 eV/Å and the next step promises under 0.03 eV, or once they are under 0.35 eV/Å and two steps have gained under 0.03 eV.", "check_against_measurements": {"summary": "This method failed its comparison with measurements on such contacts. Against published electron barriers of 13 contacts on GaN and AlN, it was 1.16 eV off (root mean square), though studies of n-type and p-type layers differ by more than that among themselves. Within one study, the difference between two contacts was 1.00 eV off, which is worse than the 0.42 eV of predicting none. AlGaN₂, BN, most compounds and interface energies are unchecked. That comparison came before the search was made to favour stoichiometric faces, and a rerun of most of its cases was still worse than predicting none. The calculated gaps of GaN and AlN are 3.15 and 5.61 eV, against a measured 3.43 (Liu et al., MRS Proceedings) and 6.02 (Physical Review B 82, 075208, 2010). So these values are this method's, and aren't known to be a real contact's.", "properties": {}}, "notes": ["every interface is clean and at 0 K; the search lets the outer 3 to 4 Å of each crystal mix, which for a reactive metal can take up most or all of the contact, as that may be only 11 Å thick", "the search is short and can miss the lowest arrangement, and the barriers have no image lowering or band bending", "the k-mesh is shifted to leave out the zone's centre, so states at a band's very edge aren't sampled; a negative barrier means that the Fermi level lies in the band, and its size is rough", "VASP supplied the band edges' small steps from the k-mesh to the true extrema, and the spin–orbit shift", "in choosing the cells, any more or less N than a stoichiometric face has was priced at whichever end of the semiconductor's range of chemical potentials favours it least"], "electron_barrier_eV": 3.08, "hole_barrier_eV": 2.7, "hse06_band_gap_eV": 5.78, "interface_energy_J_per_m2": 3.77, "interface_energy_with_no_reservoir_J_per_m2": 3.95, "values_are": "means over the cells", "cells_without_a_result": 0, "barrier_standard_error_eV": 0.26, "barrier_standard_error_is": "from these cells' scatter", "chemical_potentials_against_the_elements_eV": {"B": -1.32, "N": -1.32, "Ta": -0.68, "Ni": -0.23}, "cells": [{"contact_face": "(110)", "contact_strains_percent": [0.4, -2.5], "area_angstrom2": 36.9, "formula": "B56N56Ni32Ta10", "electron_barrier_eV": 2.82, "hole_barrier_eV": 2.96, "interface_energy_J_per_m2": 3.85, "rough_electron_barriers_at_the_semiconductors_upper_and_lower_faces_from_the_field_in_its_middle_eV": [2.92, 2.72], "k_mesh": [6, 4, 1], "largest_force_eV_per_angstrom": 0.349, "relaxation_settled": true, "thickest_mixed_layer_angstrom": 0.0, "contact_atoms": 42, "contact_atoms_over_3.6_angstrom_from_the_semiconductors": 28, "structure_from_the_learned_potential": {"lattice_angstrom": [[5.11, 0.0, 0.0], [0.0, 7.227, 0.0], [2.557, -3.05, 32.053]], "species": ["Ni", "Ni", "Ni", "Ni", "Ta", "Ta", "Ni", "Ni", "Ni", "Ni", "Ni", "Ni", "N", "N", "N", "N", "B", "B", "B", "B", "N", "N", "N", "N", "B", "B", "B", "B", "N", "N", "N", "N", "B", "B", "B", "B", "B", "N", "B", "N", "B", "N", "N", "B", "N", "B", "N", "B", "B", "B", "N", "N", "N", "N", "N", "N", "B", "B", "B", "B", "N", "N", "N", "N", "B", "B", "B", "B", "N", "N", "N", "N", "B", "B", "B", "B", "N", "N", "N", "N", "B", "B", "B", "B", "N", "N", "N", "N", "B", "B", "B", "B", "N", "N", "N", "N", "B", "B", "B", "B", "B", "B", "B", "B", "N", "N", "N", "N", "B", "N", "N", "N", "N", "B", "B", "B", "B", "B", "B", "B", "N", "N", "N", "N", "Ni", "Ni", "Ni", "Ni", "Ta", "Ta", "Ni", "Ni", "Ni", "Ni", "Ta", "Ta", "Ni", "Ni", "Ni", "Ni", "Ni", "Ni", "Ta", "Ta", "Ni", "Ni", "Ni", "Ni", "Ni", "Ni", "Ta", "Ta", "Ni", "Ni"], "cartesian_positions_angstrom": [[2.554, 2.19, -13.825], [5.109, 5.804, -13.825], [5.107, 2.191, -13.824], [2.552, 5.804, -13.824], [1.276, 0.399, -12.606], [3.831, 4.012, -12.606], [3.831, 0.391, -12.524], [1.276, 4.004, -12.524], [5.079, 2.19, -11.348], [2.525, 5.804, -11.349], [2.578, 2.188, -11.348], [0.024, 5.8, -11.348], [-0.001, 2.644, -9.502], [2.549, 2.644, -9.504], [2.56, 6.26, -9.504], [0.002, 6.255, -9.502], [3.829, 1.898, -9.438], [1.282, 5.51, -9.439], [1.275, 1.915, -9.414], [3.835, 5.528, -9.412], [3.832, 4.482, -8.318], [3.832, 0.867, -8.318], [1.28, 4.479, -8.318], [1.275, 0.869, -8.321], [0.001, 3.621, -8.302], [2.557, 3.617, -8.301], [2.554, 0.007, -8.3], [-0.001, 0.008, -8.305], [2.553, 2.706, -7.019], [-0.004, 2.706, -7.02], [2.555, 6.32, -7.017], [-0.002, 6.319, -7.024], [3.83, 5.414, -6.997], [1.28, 5.415, -7.0], [1.278, 1.802, -7.002], [3.829, 1.801, -7.001], [-0.0, 3.61, -5.732], [1.28, 4.51, -5.741], [2.556, 3.609, -5.739], [3.83, 4.509, -5.743], [-0.0, -0.004, -5.737], [1.281, 0.894, -5.747], [3.828, 0.895, -5.746], [2.557, -0.006, -5.736], [5.107, 2.705, -4.467], [1.28, 5.422, -4.461], [2.554, 2.708, -4.474], [3.832, 5.421, -4.465], [1.276, 1.808, -4.468], [3.831, 1.806, -4.466], [5.11, 6.318, -4.47], [2.554, 6.322, -4.471], [3.832, 4.517, -3.194], [3.832, 0.903, -3.194], [1.278, 4.517, -3.194], [1.278, 0.903, -3.194], [0.0, 0.0, -3.194], [0.0, 3.613, -3.194], [2.555, 0.0, -3.194], [2.555, 3.613, -3.194], [0.0, 6.323, -1.916], [0.0, 2.71, -1.916], [2.555, 6.323, -1.916], [2.555, 2.71, -1.916], [1.278, 1.807, -1.916], [1.278, 5.42, -1.916], [3.832, 1.807, -1.916], [3.832, 5.42, -1.916], [1.278, 0.903, -0.639], [1.278, 4.517, -0.639], [3.832, 0.903, -0.639], [3.832, 4.517, -0.639], [2.555, 3.613, -0.639], [2.555, 7.227, -0.639], [5.11, 3.613, -0.639], [5.11, 7.227, -0.639], [2.555, 2.71, 0.639], [2.555, 6.323, 0.639], [0.0, 2.71, 0.639], [0.0, 6.323, 0.639], [3.832, 5.42, 0.639], [3.832, 1.807, 0.639], [1.278, 5.42, 0.639], [1.278, 1.807, 0.639], [3.832, 4.517, 1.916], [3.832, 0.903, 1.916], [1.278, 4.517, 1.916], [1.278, 0.903, 1.916], [0.0, 0.0, 1.916], [0.0, 3.613, 1.916], [2.555, 0.0, 1.916], [2.555, 3.613, 1.916], [0.0, 6.323, 3.194], [0.0, 2.71, 3.194], [2.555, 6.323, 3.194], [2.555, 2.71, 3.194], [1.278, 1.807, 3.194], [1.278, 5.42, 3.194], [3.832, 1.807, 3.194], [3.832, 5.42, 3.194], [2.55, 0.002, 4.457], [0.0, 3.61, 4.458], [2.554, 3.614, 4.457], [0.0, -0.0, 4.46], [3.832, 4.505, 4.47], [1.274, 0.899, 4.476], [3.83, 0.894, 4.474], [1.274, 4.51, 4.479], [3.829, 1.814, 5.744], [2.549, 6.309, 5.749], [5.107, 2.691, 5.749], [-0.002, 6.303, 5.752], [2.55, 2.694, 5.75], [1.277, 5.429, 5.746], [3.827, 5.43, 5.746], [1.275, 1.813, 5.755], [0.004, 0.063, 6.937], [2.561, 3.68, 6.935], [2.541, 0.062, 6.939], [5.092, 3.674, 6.939], [3.827, 4.498, 6.986], [1.273, 0.876, 6.989], [3.828, 0.876, 7.007], [1.271, 4.488, 7.004], [3.857, 2.212, 8.558], [1.285, 5.825, 8.557], [3.826, 7.052, 8.676], [1.278, 3.438, 8.674], [3.822, 4.604, 9.162], [1.267, 0.99, 9.163], [2.57, 2.751, 10.59], [0.014, 6.365, 10.591], [2.532, 6.367, 10.593], [5.089, 2.755, 10.594], [1.275, 4.544, 11.744], [3.83, 0.93, 11.744], [1.275, 0.956, 11.804], [3.83, 4.57, 11.804], [2.557, 2.752, 13.087], [5.112, 6.366, 13.087], [5.103, 2.752, 13.089], [2.548, 6.366, 13.089], [3.83, 4.559, 14.363], [1.275, 0.946, 14.363], [3.831, 0.944, 14.351], [1.276, 4.557, 14.351], [5.107, 2.752, 15.655], [2.552, 6.365, 15.655], [2.554, 2.752, 15.656], [5.109, 6.365, 15.656], [1.276, 4.555, 16.95], [3.831, 0.942, 16.95], [1.277, 0.946, 16.929], [3.832, 4.559, 16.929]]}, "structure_relaxed_in_r2scan": {"lattice_angstrom": [[5.11, 0.0, 0.0], [0.0, 7.227, 0.0], [2.554, -3.026, 32.075]], "species": ["Ni", "Ni", "Ni", "Ni", "Ta", "Ta", "Ni", "Ni", "Ni", "Ni", "Ni", "Ni", "N", "N", "N", "N", "B", "B", "B", "B", "N", "N", "N", "N", "B", "B", "B", "B", "N", "N", "N", "N", "B", "B", "B", "B", "B", "N", "B", "N", "B", "N", "N", "B", "N", "B", "N", "B", "B", "B", "N", "N", "N", "N", "N", "N", "B", "B", "B", "B", "N", "N", "N", "N", "B", "B", "B", "B", "N", "N", "N", "N", "B", "B", "B", "B", "N", "N", "N", "N", "B", "B", "B", "B", "N", "N", "N", "N", "B", "B", "B", "B", "N", "N", "N", "N", "B", "B", "B", "B", "B", "B", "B", "B", "N", "N", "N", "N", "B", "N", "N", "N", "N", "B", "B", "B", "B", "B", "B", "B", "N", "N", "N", "N", "Ni", "Ni", "Ni", "Ni", "Ta", "Ta", "Ni", "Ni", "Ni", "Ni", "Ta", "Ta", "Ni", "Ni", "Ni", "Ni", "Ni", "Ni", "Ta", "Ta", "Ni", "Ni", "Ni", "Ni", "Ni", "Ni", "Ta", "Ta", "Ni", "Ni"], "cartesian_positions_angstrom": [[2.552, 2.193, -13.85], [5.107, 5.806, -13.85], [5.117, 2.193, -13.85], [2.562, 5.806, -13.85], [1.28, 0.392, -12.621], [3.834, 4.005, -12.621], [3.834, 0.392, -12.547], [1.28, 4.005, -12.547], [5.081, 2.183, -11.366], [2.526, 5.796, -11.367], [2.588, 2.183, -11.366], [0.033, 5.796, -11.368], [0.002, 2.662, -9.512], [2.555, 2.661, -9.512], [2.558, 6.273, -9.514], [-0.001, 6.271, -9.514], [3.834, 1.911, -9.453], [1.279, 5.523, -9.456], [1.278, 1.923, -9.437], [3.833, 5.531, -9.438], [3.834, 4.505, -8.322], [3.834, 0.885, -8.325], [1.279, 4.5, -8.326], [1.279, 0.888, -8.326], [0.0, 3.633, -8.322], [2.556, 3.632, -8.322], [2.557, 0.017, -8.324], [0.0, 0.017, -8.324], [2.558, 2.712, -7.026], [-0.005, 2.713, -7.026], [2.556, 6.327, -7.027], [0.006, 6.329, -7.024], [3.836, 5.433, -7.014], [1.279, 5.427, -7.021], [1.276, 1.821, -7.019], [3.832, 1.813, -7.023], [-0.001, 3.617, -5.754], [1.279, 4.52, -5.755], [2.557, 3.615, -5.752], [3.833, 4.524, -5.75], [0.003, -0.001, -5.748], [1.276, 0.911, -5.756], [3.835, 0.905, -5.757], [2.553, 0.002, -5.751], [5.107, 2.712, -4.476], [1.278, 5.419, -4.47], [2.554, 2.71, -4.474], [3.832, 5.42, -4.464], [1.274, 1.806, -4.468], [3.831, 1.804, -4.469], [5.11, 6.322, -4.472], [2.556, 6.325, -4.473], [3.832, 4.517, -3.194], [3.832, 0.903, -3.194], [1.278, 4.517, -3.194], [1.278, 0.903, -3.194], [0.0, 0.0, -3.194], [0.0, 3.613, -3.194], [2.555, 0.0, -3.194], [2.555, 3.613, -3.194], [0.0, 6.323, -1.916], [0.0, 2.71, -1.916], [2.555, 6.323, -1.916], [2.555, 2.71, -1.916], [1.278, 1.807, -1.916], [1.278, 5.42, -1.916], [3.832, 1.807, -1.916], [3.832, 5.42, -1.916], [1.278, 0.903, -0.639], [1.278, 4.517, -0.639], [3.832, 0.903, -0.639], [3.832, 4.517, -0.639], [2.555, 3.613, -0.639], [2.555, 7.227, -0.639], [5.11, 3.613, -0.639], [5.11, 7.227, -0.639], [2.555, 2.71, 0.639], [2.555, 6.323, 0.639], [0.0, 2.71, 0.639], [0.0, 6.323, 0.639], [3.832, 5.42, 0.639], [3.832, 1.807, 0.639], [1.278, 5.42, 0.639], [1.278, 1.807, 0.639], [3.832, 4.517, 1.916], [3.832, 0.903, 1.916], [1.278, 4.517, 1.916], [1.278, 0.903, 1.916], [0.0, 0.0, 1.916], [0.0, 3.613, 1.916], [2.555, 0.0, 1.916], [2.555, 3.613, 1.916], [0.0, 6.323, 3.194], [0.0, 2.71, 3.194], [2.555, 6.323, 3.194], [2.555, 2.71, 3.194], [1.278, 1.807, 3.194], [1.278, 5.42, 3.194], [3.832, 1.807, 3.194], [3.832, 5.42, 3.194], [2.559, -0.004, 4.464], [0.001, 3.611, 4.468], [2.55, 3.612, 4.466], [0.0, -0.004, 4.463], [3.831, 4.514, 4.476], [1.28, 0.896, 4.477], [3.835, 0.896, 4.469], [1.276, 4.516, 4.465], [3.831, 1.809, 5.75], [2.557, 6.306, 5.752], [5.111, 2.693, 5.756], [-0.002, 6.305, 5.752], [2.551, 2.694, 5.756], [1.278, 5.421, 5.75], [3.831, 5.424, 5.765], [1.275, 1.81, 5.764], [0.012, 0.058, 6.947], [2.564, 3.672, 6.948], [2.54, 0.057, 6.949], [5.095, 3.666, 6.953], [3.831, 4.486, 6.99], [1.276, 0.877, 6.992], [3.833, 0.875, 7.003], [1.275, 4.489, 7.004], [3.866, 2.211, 8.574], [1.286, 5.824, 8.574], [3.828, 7.079, 8.667], [1.283, 3.465, 8.668], [3.827, 4.635, 9.141], [1.272, 1.022, 9.142], [2.568, 2.786, 10.588], [0.01, 6.4, 10.59], [2.545, 6.401, 10.594], [5.102, 2.789, 10.595], [1.28, 4.584, 11.756], [3.835, 0.97, 11.756], [1.279, 0.988, 11.801], [3.834, 4.601, 11.801], [2.562, 2.783, 13.093], [5.116, 6.396, 13.094], [5.108, 2.784, 13.095], [2.552, 6.397, 13.095], [3.834, 4.589, 14.358], [1.279, 0.976, 14.358], [3.834, 0.974, 14.358], [1.279, 4.587, 14.358], [5.111, 2.779, 15.656], [2.556, 6.392, 15.656], [2.556, 2.779, 15.656], [5.111, 6.392, 15.656], [1.278, 4.588, 16.963], [3.833, 0.975, 16.963], [1.278, 0.966, 16.941], [3.833, 4.58, 16.941]]}}, {"contact_face": "(001)", "contact_strains_percent": [6.5, 0.4], "area_angstrom2": 55.4, "formula": "B96N96Ni52Ta20", "electron_barrier_eV": 3.34, "hole_barrier_eV": 2.44, "interface_energy_J_per_m2": 3.69, "k_mesh": [4, 4, 1], "largest_force_eV_per_angstrom": 0.277, "relaxation_settled": true, "thickest_mixed_layer_angstrom": 0.0, "contact_atoms": 72, "contact_atoms_over_3.6_angstrom_from_the_semiconductors": 56, "structure_from_the_learned_potential": {"lattice_angstrom": [[0.0, 7.227, 0.0], [-7.665, 0.0, 0.0], [3.826, -1.783, 37.376]], "species": ["Ni", "Ni", "Ni", "Ni", "Ni", "Ni", "Ni", "Ni", "Ni", "Ni", "Ni", "Ni", "Ta", "Ta", "Ta", "Ta", "B", "B", "B", "B", "N", "N", "N", "N", "N", "N", "B", "B", "N", "N", "N", "N", "B", "B", "B", "B", "B", "B", "N", "N", "B", "N", "N", "B", "B", "B", "N", "N", "N", "N", "B", "B", "B", "B", "N", "N", "N", "N", "B", "B", "B", "B", "N", "N", "B", "B", "B", "B", "N", "N", "N", "N", "N", "B", "B", "N", "N", "N", "N", "N", "N", "N", "B", "B", "B", "B", "B", "B", "N", "N", "N", "N", "N", "N", "B", "B", "B", "B", "B", "B", "N", "N", "N", "N", "N", "N", "B", "B", "B", "B", "B", "B", "N", "N", "N", "N", "N", "N", "B", "B", "B", "B", "B", "B", "N", "N", "N", "N", "N", "N", "B", "B", "B", "B", "B", "B", "N", "N", "N", "N", "N", "N", "B", "B", "B", "B", "B", "B", "B", "B", "N", "N", "N", "B", "N", "N", "N", "B", "B", "B", "N", "N", "B", "B", "B", "B", "N", "N", "N", "B", "N", "B", "B", "B", "N", "N", "N", "N", "N", "B", "B", "B", "B", "N", "N", "N", "B", "B", "B", "B", "B", "B", "N", "N", "N", "N", "B", "B", "N", "N", "N", "N", "N", "N", "B", "B", "B", "B", "Ta", "Ta", "Ta", "Ta", "Ni", "Ni", "Ni", "Ni", "Ni", "Ni", "Ni", "Ni", "Ni", "Ni", "Ni", "Ni", "Ni", "Ni", "Ni", "Ni", "Ta", "Ta", "Ta", "Ta", "Ni", "Ni", "Ni", "Ni", "Ni", "Ni", "Ni", "Ni", "Ni", "Ni", "Ni", "Ni", "Ta", "Ta", "Ta", "Ta", "Ni", "Ni", "Ni", "Ni", "Ni", "Ni", "Ni", "Ni", "Ni", "Ni", "Ni", "Ni", "Ta", "Ta", "Ta", "Ta"], "cartesian_positions_angstrom": [[-2.549, 1.302, -13.368], [-2.549, 4.916, -13.365], [-4.48, 6.699, -13.316], [-0.617, 3.085, -13.314], [-0.618, 6.699, -13.314], [-4.482, 3.085, -13.316], [-6.382, 4.91, -13.24], [-6.382, 1.298, -13.23], [-4.4, 4.87, -11.678], [-0.701, 4.872, -11.674], [-4.402, 1.257, -11.675], [-0.699, 1.259, -11.672], [-2.549, 3.1, -11.546], [-2.549, 6.721, -11.545], [-6.377, 6.709, -11.377], [-6.378, 3.118, -11.376], [-3.878, 5.466, -9.612], [-1.231, 1.85, -9.606], [-1.226, 5.462, -9.605], [-3.878, 1.847, -9.608], [-2.55, 6.288, -9.536], [-2.555, 2.676, -9.536], [-7.606, 2.674, -9.518], [-5.168, 2.676, -9.516], [-5.171, 6.288, -9.513], [-7.604, 6.288, -9.518], [-6.386, 1.862, -9.352], [-6.388, 5.47, -9.352], [-1.267, 0.878, -8.341], [-1.27, 4.487, -8.34], [-3.839, 4.494, -8.349], [-3.838, 0.875, -8.341], [-2.557, 3.611, -8.316], [-2.551, -0.003, -8.314], [0.002, 3.601, -8.275], [0.005, -0.009, -8.28], [-5.112, -0.008, -8.278], [-5.107, 3.605, -8.278], [-6.388, 0.86, -8.258], [-6.388, 4.466, -8.256], [-1.281, 1.799, -7.028], [-2.554, 6.314, -7.029], [-2.557, 2.702, -7.036], [-1.276, 5.411, -7.028], [-3.83, 1.799, -7.03], [-3.831, 5.411, -7.034], [-0.004, 2.694, -7.007], [-0.003, 6.31, -7.012], [-5.103, 2.7, -7.008], [-5.105, 6.309, -7.012], [-6.382, 1.804, -6.977], [-6.386, 5.414, -6.979], [-2.554, 3.599, -5.752], [-2.556, -0.008, -5.748], [-3.833, 0.894, -5.753], [-1.279, 0.894, -5.75], [-3.829, 4.504, -5.76], [-1.281, 4.505, -5.754], [-0.002, -0.008, -5.74], [-0.004, 3.605, -5.736], [-5.108, 3.609, -5.737], [-5.104, -0.012, -5.739], [-6.385, 0.893, -5.731], [-6.391, 4.511, -5.726], [-3.831, 1.802, -4.465], [-3.83, 5.412, -4.47], [-1.276, 5.412, -4.467], [-1.274, 1.802, -4.464], [-2.553, 2.705, -4.472], [-7.666, 6.321, -4.47], [-2.553, 6.318, -4.474], [-5.11, 2.708, -4.468], [0.004, 2.705, -4.466], [-6.385, 5.418, -4.451], [-6.384, 1.798, -4.455], [-5.107, 6.321, -4.465], [-1.278, 4.517, -3.194], [-1.278, 0.903, -3.194], [-6.387, 4.517, -3.194], [-6.387, 0.903, -3.194], [-3.832, 4.517, -3.194], [-3.832, 0.903, -3.194], [0.0, 0.0, -3.194], [0.0, 3.613, -3.194], [-5.11, 0.0, -3.194], [-5.11, 3.613, -3.194], [-2.555, 0.0, -3.194], [-2.555, 3.613, -3.194], [0.0, 6.323, -1.916], [0.0, 2.71, -1.916], [-5.11, 6.323, -1.916], [-5.11, 2.71, -1.916], [-2.555, 6.323, -1.916], [-2.555, 2.71, -1.916], [-6.387, 1.807, -1.916], [-6.387, 5.42, -1.916], [-3.832, 1.807, -1.916], [-3.832, 5.42, -1.916], [-1.278, 1.807, -1.916], [-1.278, 5.42, -1.916], [-6.387, 0.903, -0.639], [-6.387, 4.517, -0.639], [-3.832, 0.903, -0.639], [-3.832, 4.517, -0.639], [-1.278, 0.903, -0.639], [-1.278, 4.517, -0.639], [-5.11, 3.613, -0.639], [-5.11, 7.227, -0.639], [-2.555, 3.613, -0.639], [-2.555, 7.227, -0.639], [0.0, 3.613, -0.639], [0.0, 7.227, -0.639], [-5.11, 2.71, 0.639], [-5.11, 6.323, 0.639], [-2.555, 2.71, 0.639], [-2.555, 6.323, 0.639], [-7.665, 2.71, 0.639], [-7.665, 6.323, 0.639], [-3.832, 5.42, 0.639], [-3.832, 1.807, 0.639], [-1.278, 5.42, 0.639], [-1.278, 1.807, 0.639], [-6.387, 5.42, 0.639], [-6.387, 1.807, 0.639], [-3.832, 4.517, 1.916], [-3.832, 0.903, 1.916], [-1.278, 4.517, 1.916], [-1.278, 0.903, 1.916], [-6.387, 4.517, 1.916], [-6.387, 0.903, 1.916], [-2.555, 0.0, 1.916], [-2.555, 3.613, 1.916], [0.0, 0.0, 1.916], [0.0, 3.613, 1.916], [-5.11, 0.0, 1.916], [-5.11, 3.613, 1.916], [-2.555, 6.323, 3.194], [-2.555, 2.71, 3.194], [0.0, 6.323, 3.194], [0.0, 2.71, 3.194], [-5.11, 6.323, 3.194], [-5.11, 2.71, 3.194], [-1.278, 1.807, 3.194], [-1.278, 5.42, 3.194], [-6.387, 1.807, 3.194], [-6.387, 5.42, 3.194], [-3.832, 1.807, 3.194], [-3.832, 5.42, 3.194], [-2.555, 3.612, 4.451], [-2.558, -0.001, 4.449], [-1.279, 0.9, 4.469], [-3.832, 4.514, 4.468], [-3.835, 0.902, 4.465], [-7.664, -0.007, 4.469], [-6.39, 4.506, 4.469], [-6.393, 0.906, 4.478], [-1.283, 4.517, 4.466], [-7.671, 3.612, 4.464], [-5.114, -0.001, 4.466], [-5.109, 3.608, 4.468], [-2.553, 2.709, 5.727], [-2.558, 6.32, 5.721], [-3.833, 1.804, 5.73], [-3.833, 5.414, 5.735], [-1.276, 1.802, 5.734], [-1.275, 5.418, 5.736], [-7.664, 6.317, 5.756], [-5.106, 6.318, 5.756], [-0.001, 2.705, 5.754], [-6.386, 5.414, 5.745], [-5.11, 2.703, 5.756], [-6.385, 1.805, 5.75], [-2.55, 3.623, 6.972], [-2.556, 0.001, 6.97], [-3.835, 0.905, 7.008], [-1.268, 4.512, 7.009], [-1.276, 0.9, 7.008], [-3.84, 4.506, 7.007], [-6.393, 4.514, 7.031], [0.001, 3.612, 7.032], [-7.664, 0.0, 7.026], [-5.109, 0.006, 7.026], [-5.117, 3.613, 7.028], [-6.389, 0.909, 7.036], [-2.56, 2.676, 8.249], [-2.56, 6.289, 8.256], [-3.838, 1.809, 8.28], [-1.28, 1.808, 8.28], [-1.28, 5.423, 8.278], [-3.834, 5.42, 8.276], [-6.386, 1.825, 8.316], [-6.39, 5.431, 8.307], [-0.009, 6.315, 8.344], [-5.102, 2.706, 8.349], [-0.01, 2.7, 8.346], [-5.105, 6.31, 8.335], [-2.554, 3.678, 9.35], [-2.556, 0.068, 9.351], [-1.339, 4.494, 9.514], [-3.775, 0.878, 9.519], [-3.771, 4.493, 9.514], [-1.338, 0.879, 9.522], [-6.385, 0.887, 9.533], [-6.392, 4.502, 9.533], [-0.043, 0.061, 9.608], [-5.066, 3.682, 9.609], [-0.049, 3.675, 9.607], [-5.066, 0.053, 9.603], [-2.556, 1.348, 11.376], [-2.555, 4.917, 11.378], [-6.388, 4.952, 11.542], [-6.387, 1.322, 11.543], [-0.578, 6.703, 11.667], [-4.535, 6.701, 11.667], [-4.54, 3.088, 11.673], [-0.574, 3.088, 11.673], [-2.555, 6.743, 13.225], [-2.555, 3.128, 13.245], [-0.654, 1.302, 13.312], [-4.454, 1.302, 13.313], [-0.652, 4.917, 13.312], [-4.456, 4.917, 13.313], [-6.387, 3.138, 13.361], [-6.386, 6.75, 13.367], [-2.555, 1.315, 15.087], [-6.388, 1.318, 15.12], [-2.555, 4.931, 15.085], [-6.388, 4.931, 15.121], [-4.458, 6.734, 15.107], [-0.652, 6.734, 15.106], [-4.463, 3.12, 15.108], [-0.648, 3.12, 15.107], [-2.554, 6.735, 16.888], [-6.386, 6.735, 16.889], [-2.554, 3.122, 16.886], [-6.386, 3.122, 16.89], [-4.467, 1.313, 16.902], [-0.641, 1.313, 16.902], [-4.467, 4.927, 16.902], [-0.641, 4.927, 16.902], [-4.47, 6.734, 18.684], [-0.64, 6.734, 18.684], [-4.47, 3.121, 18.684], [-0.64, 3.121, 18.684], [-6.387, 4.929, 18.686], [-2.555, 4.927, 18.686], [-6.387, 1.314, 18.686], [-2.555, 1.315, 18.686], [-4.467, 4.927, 20.471], [-0.641, 4.926, 20.471], [-4.467, 1.313, 20.471], [-0.641, 1.313, 20.471], [-6.387, 6.734, 20.484], [-2.555, 6.734, 20.486], [-6.387, 3.12, 20.483], [-2.555, 3.121, 20.487], [-6.388, 4.929, 22.247], [-2.556, 4.929, 22.282], [-6.388, 1.316, 22.247], [-2.556, 1.314, 22.281], [-0.649, 3.118, 22.265], [-4.462, 3.119, 22.266], [-0.652, 6.732, 22.265], [-4.46, 6.732, 22.266]]}, "structure_relaxed_in_r2scan": {"lattice_angstrom": [[0.0, 7.227, 0.0], [-7.665, 0.0, 0.0], [3.821, -1.804, 37.441]], "species": ["Ni", "Ni", "Ni", "Ni", "Ni", "Ni", "Ni", "Ni", "Ni", "Ni", "Ni", "Ni", "Ta", "Ta", "Ta", "Ta", "B", "B", "B", "B", "N", "N", "N", "N", "N", "N", "B", "B", "N", "N", "N", "N", "B", "B", "B", "B", "B", "B", "N", "N", "B", "N", "N", "B", "B", "B", "N", "N", "N", "N", "B", "B", "B", "B", "N", "N", "N", "N", "B", "B", "B", "B", "N", "N", "B", "B", "B", "B", "N", "N", "N", "N", "N", "B", "B", "N", "N", "N", "N", "N", "N", "N", "B", "B", "B", "B", "B", "B", "N", "N", "N", "N", "N", "N", "B", "B", "B", "B", "B", "B", "N", "N", "N", "N", "N", "N", "B", "B", "B", "B", "B", "B", "N", "N", "N", "N", "N", "N", "B", "B", "B", "B", "B", "B", "N", "N", "N", "N", "N", "N", "B", "B", "B", "B", "B", "B", "N", "N", "N", "N", "N", "N", "B", "B", "B", "B", "B", "B", "B", "B", "N", "N", "N", "B", "N", "N", "N", "B", "B", "B", "N", "N", "B", "B", "B", "B", "N", "N", "N", "B", "N", "B", "B", "B", "N", "N", "N", "N", "N", "B", "B", "B", "B", "N", "N", "N", "B", "B", "B", "B", "B", "B", "N", "N", "N", "N", "B", "B", "N", "N", "N", "N", "N", "N", "B", "B", "B", "B", "Ta", "Ta", "Ta", "Ta", "Ni", "Ni", "Ni", "Ni", "Ni", "Ni", "Ni", "Ni", "Ni", "Ni", "Ni", "Ni", "Ni", "Ni", "Ni", "Ni", "Ta", "Ta", "Ta", "Ta", "Ni", "Ni", "Ni", "Ni", "Ni", "Ni", "Ni", "Ni", "Ni", "Ni", "Ni", "Ni", "Ta", "Ta", "Ta", "Ta", "Ni", "Ni", "Ni", "Ni", "Ni", "Ni", "Ni", "Ni", "Ni", "Ni", "Ni", "Ni", "Ta", "Ta", "Ta", "Ta"], "cartesian_positions_angstrom": [[-2.543, 1.313, -13.392], [-2.543, 4.926, -13.392], [-4.481, 6.72, -13.336], [-0.606, 3.107, -13.332], [-0.606, 6.721, -13.333], [-4.481, 3.107, -13.336], [-6.376, 4.931, -13.247], [-6.376, 1.318, -13.246], [-4.398, 4.892, -11.667], [-0.69, 4.892, -11.662], [-4.398, 1.278, -11.666], [-0.69, 1.278, -11.662], [-2.545, 3.11, -11.565], [-2.546, 6.724, -11.565], [-6.369, 6.751, -11.403], [-6.37, 3.14, -11.403], [-3.863, 5.48, -9.623], [-1.233, 1.867, -9.62], [-1.237, 5.48, -9.621], [-3.863, 1.868, -9.622], [-2.55, 6.316, -9.541], [-2.547, 2.7, -9.541], [-7.592, 2.699, -9.518], [-5.171, 2.695, -9.516], [-5.169, 6.31, -9.518], [-7.594, 6.309, -9.518], [-6.383, 1.914, -9.293], [-6.382, 5.528, -9.297], [-1.263, 0.907, -8.351], [-1.267, 4.52, -8.352], [-3.836, 4.52, -8.354], [-3.833, 0.907, -8.353], [-2.551, 3.634, -8.34], [-2.548, 0.022, -8.34], [-0.004, 3.63, -8.295], [0.002, 0.018, -8.298], [-5.098, 0.019, -8.299], [-5.098, 3.631, -8.297], [-6.381, 0.884, -8.254], [-6.384, 4.491, -8.266], [-1.274, 1.808, -7.04], [-2.552, 6.331, -7.038], [-2.549, 2.709, -7.041], [-1.279, 5.426, -7.044], [-3.825, 1.808, -7.042], [-3.822, 5.424, -7.045], [0.0, 2.713, -7.011], [0.002, 6.324, -7.015], [-5.099, 2.716, -7.011], [-5.102, 6.324, -7.018], [-6.381, 1.822, -6.972], [-6.383, 5.429, -6.984], [-2.552, 3.61, -5.763], [-2.553, 0.002, -5.759], [-3.828, 0.905, -5.753], [-1.276, 0.902, -5.753], [-3.825, 4.519, -5.757], [-1.28, 4.519, -5.759], [-0.004, -0.001, -5.744], [-0.007, 3.616, -5.742], [-5.101, 3.619, -5.74], [-5.096, -0.004, -5.745], [-6.382, 0.899, -5.73], [-6.388, 4.522, -5.731], [-3.828, 1.806, -4.472], [-3.826, 5.417, -4.474], [-1.278, 5.42, -4.475], [-1.274, 1.808, -4.475], [-2.552, 2.71, -4.476], [-7.667, 6.326, -4.466], [-2.554, 6.325, -4.477], [-5.103, 2.713, -4.467], [0.002, 2.714, -4.465], [-6.386, 5.426, -4.46], [-6.384, 1.81, -4.463], [-5.101, 6.324, -4.466], [-1.278, 4.517, -3.194], [-1.278, 0.903, -3.194], [-6.387, 4.517, -3.194], [-6.387, 0.903, -3.194], [-3.832, 4.517, -3.194], [-3.832, 0.903, -3.194], [0.0, 0.0, -3.194], [0.0, 3.613, -3.194], [-5.11, 0.0, -3.194], [-5.11, 3.613, -3.194], [-2.555, 0.0, -3.194], [-2.555, 3.613, -3.194], [0.0, 6.323, -1.916], [0.0, 2.71, -1.916], [-5.11, 6.323, -1.916], [-5.11, 2.71, -1.916], [-2.555, 6.323, -1.916], [-2.555, 2.71, -1.916], [-6.387, 1.807, -1.916], [-6.387, 5.42, -1.916], [-3.832, 1.807, -1.916], [-3.832, 5.42, -1.916], [-1.278, 1.807, -1.916], [-1.278, 5.42, -1.916], [-6.387, 0.903, -0.639], [-6.387, 4.517, -0.639], [-3.832, 0.903, -0.639], [-3.832, 4.517, -0.639], [-1.278, 0.903, -0.639], [-1.278, 4.517, -0.639], [-5.11, 3.613, -0.639], [-5.11, 7.227, -0.639], [-2.555, 3.613, -0.639], [-2.555, 7.227, -0.639], [0.0, 3.613, -0.639], [0.0, 7.227, -0.639], [-5.11, 2.71, 0.639], [-5.11, 6.323, 0.639], [-2.555, 2.71, 0.639], [-2.555, 6.323, 0.639], [-7.665, 2.71, 0.639], [-7.665, 6.323, 0.639], [-3.832, 5.42, 0.639], [-3.832, 1.807, 0.639], [-1.278, 5.42, 0.639], [-1.278, 1.807, 0.639], [-6.387, 5.42, 0.639], [-6.387, 1.807, 0.639], [-3.832, 4.517, 1.916], [-3.832, 0.903, 1.916], [-1.278, 4.517, 1.916], [-1.278, 0.903, 1.916], [-6.387, 4.517, 1.916], [-6.387, 0.903, 1.916], [-2.555, 0.0, 1.916], [-2.555, 3.613, 1.916], [0.0, 0.0, 1.916], [0.0, 3.613, 1.916], [-5.11, 0.0, 1.916], [-5.11, 3.613, 1.916], [-2.555, 6.323, 3.194], [-2.555, 2.71, 3.194], [0.0, 6.323, 3.194], [0.0, 2.71, 3.194], [-5.11, 6.323, 3.194], [-5.11, 2.71, 3.194], [-1.278, 1.807, 3.194], [-1.278, 5.42, 3.194], [-6.387, 1.807, 3.194], [-6.387, 5.42, 3.194], [-3.832, 1.807, 3.194], [-3.832, 5.42, 3.194], [-2.558, 3.62, 4.462], [-2.557, 0.008, 4.462], [-1.273, 0.906, 4.464], [-3.839, 4.52, 4.465], [-3.841, 0.904, 4.462], [-7.665, -0.003, 4.476], [-6.389, 4.513, 4.477], [-6.39, 0.902, 4.476], [-1.278, 4.521, 4.466], [-7.669, 3.614, 4.473], [-5.114, -0.002, 4.474], [-5.111, 3.611, 4.474], [-2.555, 2.711, 5.732], [-2.553, 6.323, 5.729], [-3.839, 1.806, 5.738], [-3.837, 5.42, 5.742], [-1.271, 1.805, 5.742], [-1.269, 5.42, 5.742], [-7.661, 6.322, 5.758], [-5.111, 6.321, 5.754], [0.001, 2.71, 5.753], [-6.387, 5.419, 5.759], [-5.113, 2.709, 5.755], [-6.389, 1.805, 5.762], [-2.557, 3.626, 6.98], [-2.557, 0.01, 6.978], [-3.837, 0.907, 7.01], [-1.274, 4.518, 7.011], [-1.276, 0.904, 7.012], [-3.842, 4.516, 7.009], [-6.39, 4.52, 7.036], [0.002, 3.615, 7.042], [-7.666, 0.001, 7.044], [-5.113, 0.002, 7.041], [-5.118, 3.614, 7.043], [-6.39, 0.902, 7.039], [-2.555, 2.684, 8.259], [-2.559, 6.293, 8.256], [-3.838, 1.819, 8.298], [-1.274, 1.818, 8.297], [-1.274, 5.433, 8.296], [-3.844, 5.431, 8.295], [-6.388, 1.819, 8.342], [-6.389, 5.434, 8.341], [-0.008, 6.319, 8.349], [-5.103, 2.704, 8.347], [-0.009, 2.703, 8.346], [-5.107, 6.323, 8.349], [-2.557, 3.717, 9.295], [-2.555, 0.101, 9.293], [-1.34, 4.497, 9.515], [-3.766, 0.884, 9.518], [-3.772, 4.498, 9.517], [-1.342, 0.883, 9.516], [-6.389, 0.885, 9.542], [-6.385, 4.501, 9.541], [-0.036, 0.052, 9.62], [-5.075, 3.662, 9.619], [-0.034, 3.665, 9.617], [-5.073, 0.055, 9.619], [-2.553, 1.328, 11.4], [-2.554, 4.944, 11.399], [-6.387, 4.915, 11.562], [-6.387, 1.305, 11.562], [-0.575, 6.696, 11.662], [-4.533, 6.696, 11.662], [-4.532, 3.083, 11.662], [-0.577, 3.083, 11.662], [-2.554, 6.738, 13.242], [-2.554, 3.125, 13.241], [-0.66, 1.3, 13.33], [-4.45, 1.3, 13.33], [-0.659, 4.914, 13.33], [-4.45, 4.914, 13.33], [-6.387, 3.12, 13.389], [-6.387, 6.734, 13.388], [-2.554, 1.31, 15.089], [-6.387, 1.307, 15.128], [-2.554, 4.923, 15.09], [-6.387, 4.921, 15.128], [-4.455, 6.727, 15.133], [-0.654, 6.727, 15.134], [-4.454, 3.113, 15.133], [-0.655, 3.113, 15.133], [-2.555, 6.728, 16.91], [-6.387, 6.727, 16.91], [-2.555, 3.114, 16.911], [-6.387, 3.114, 16.91], [-4.467, 1.307, 16.928], [-0.642, 1.307, 16.928], [-4.467, 4.92, 16.928], [-0.642, 4.92, 16.928], [-4.47, 6.728, 18.718], [-0.639, 6.728, 18.718], [-4.47, 3.115, 18.718], [-0.639, 3.115, 18.718], [-6.387, 4.921, 18.718], [-2.554, 4.921, 18.718], [-6.387, 1.307, 18.718], [-2.555, 1.308, 18.718], [-4.467, 4.921, 20.508], [-0.642, 4.921, 20.508], [-4.467, 1.308, 20.508], [-0.642, 1.308, 20.508], [-6.387, 6.728, 20.526], [-2.555, 6.729, 20.525], [-6.387, 3.115, 20.525], [-2.555, 3.115, 20.525], [-6.387, 4.922, 22.309], [-2.555, 4.925, 22.347], [-6.387, 1.309, 22.309], [-2.555, 1.312, 22.347], [-0.654, 3.115, 22.303], [-4.455, 3.115, 22.304], [-0.654, 6.728, 22.303], [-4.455, 6.728, 22.304]]}}], "notes_on_the_results": {"notes": ["the search could add or remove atoms at the chemical potentials given, as if from a reservoir, and the interface energy includes what that gained; had the two crystals been their only source, with pure elements left over, the same cells would give 3.95 J/m², or less if those elements reacted in turn"]}, "run_times": ["structure search with the learned potential PET-MAD, 4 runs (154 to 264 atoms): 765 to 2,401 s each on 16 vCPUs (AMD EPYC, Intel Xeon).", "r²SCAN relaxation in our DFT code, 2 runs (154 to 264 atoms): 201 to 504 s each on 16 vCPUs (AMD EPYC, Intel Xeon).", "r²SCAN single point in our DFT code (154 atoms): 796 s on 16 vCPUs (Intel Xeon).", "r²SCAN single point in our DFT code (264 atoms): 586 s on 16 vCPUs (Intel Xeon)."]}